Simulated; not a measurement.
{"formula": "RbNaPtF6", "space_group": "P312", "property": "electric field gradients and quadrupole couplings", "method": {"name": "r²SCAN", "program": "dft", "known_error": "In our tests on 74 crystals, 83 quadrupole couplings of various elements lay typically 10% from the measured ones, and within 25% four times in five, though small ones can be far off."}, "notes": ["The gradients are for atoms at rest. Vzz is the tensor's principal value of largest size. A coupling is the size of eQVzz/h, for the isotope's tabulated quadrupole moment Q (Stone, IAEA, INDC(NDS)-0833, 2021).", "Spin–orbit coupling is left out, which can move the gradients at and beside Pt. In our tests it moved some heavy elements' by next to nothing, and Bi's in Bi₂Se₃ by over half.", "The remaining notes are on the crystal's structure and ground state.", "In our tests on compounds of Rh, Ir, Pd, Pt or Au with oxygen or a halogen, the gap in r²SCAN was typically 30 to 50% narrower than HSE06's, which may itself be too wide.", "With spin–orbit coupling a gap in r²SCAN is usually too narrow, so it needn't be nearer the real one than the gap without."], "values": {"sites": {"Rb": {"Vzz_1e21_V_per_m2": -3.77, "asymmetry": 0.0, "isotope": "87Rb", "quadrupole_coupling_size_MHz": 12.2, "highest_NQR_line_MHz": 6.09}, "Na": {"Vzz_1e21_V_per_m2": 0.75, "asymmetry": 0.0, "Vzz_axis": "along c", "isotope": "23Na", "quadrupole_coupling_size_MHz": 1.89, "highest_NQR_line_MHz": 0.946}, "Pt": {"Vzz_1e21_V_per_m2": null}, "F": {"Vzz_1e21_V_per_m2": 21.1, "asymmetry": 0.07}}}, "structure": {"cell": {"a": 5.686, "c": 5.915}, "sites": [["Rb", "1a", 0, 0, 0], ["Na", "1d", "1/3", "2/3", 0.5], ["Pt", "1f", "2/3", "1/3", 0.5], ["F", "6l", 0.3888, 0.0464, 0.686]], "relaxed_in": "r²SCAN", "starting_structure": "a calculated one from the Alexandria database"}, "ground_state": {"method": "r²SCAN", "program": "dft", "energy_above_hull_meV_per_atom": 26, "magnetic_order": "none"}, "notes_on_the_results": {"notes": ["In 10²¹ V/m², Vzz comes out as −0.76 (asymmetry 0.00) at Pt. That isn't given as a value, since it's what is left of large parts that cancel, on which our codes have disagreed."]}, "run_times": {"this_property": ["r²SCAN single point with electric field gradients (9 atoms, 7×7×7 k-mesh): 27 s on 4 vCPUs (Intel Xeon)."]}}